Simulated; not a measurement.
{"formula": "Cu2SiS3", "space_group": "Imm2", "property": "electric field gradients and quadrupole couplings", "method": {"name": "r²SCAN", "program": "dft", "known_error": "In our tests on 74 crystals, 83 quadrupole couplings of various elements lay typically 10% from the measured ones, and within 25% four times in five, though small ones can be far off."}, "notes": ["The gradients are for atoms at rest. Vzz is the tensor's principal value of largest size. A coupling is the size of eQVzz/h, for the isotope's tabulated quadrupole moment Q (Stone, IAEA, INDC(NDS)-0833, 2021). A site's number counts its element's sites in the structure's order.", "The remaining notes are on the crystal's structure and ground state.", "r²SCAN puts Cu's and Ag's filled d levels too high, so such a compound's gap is typically 0.6 to 1.1 eV too narrow, and can close."], "caution": "Some of these results are doubtful; see the notes after them.", "values": {"sites": {"Cu": {"Vzz_1e21_V_per_m2": 1.81, "asymmetry": 0.4, "Vzz_axis": "at 84° to its shortest bond (to S)", "isotope": "63Cu", "quadrupole_coupling_size_MHz": 9.62, "highest_NQR_line_MHz": 4.94}, "Si": {"Vzz_1e21_V_per_m2": -3.96, "asymmetry": 0.36}, "S1": {"Vzz_1e21_V_per_m2": -11.4, "asymmetry": 0.88, "isotope": "33S", "quadrupole_coupling_size_MHz": 19.2, "highest_NQR_line_MHz": 10.7}, "S2": {"Vzz_1e21_V_per_m2": 10.3, "asymmetry": 0.23, "isotope": "33S", "quadrupole_coupling_size_MHz": 17.3, "highest_NQR_line_MHz": 8.75}}}, "structure": {"cell": {"a": 3.634, "b": 10.918, "c": 5.274}, "sites": [["Cu", "4d", 0, 0.3368, 0], ["Si", "2a", 0, 0, 0.032], ["S", "2b", 0, 0.5, 0.2756], ["S", "4d", 0, 0.1629, 0.242]], "relaxed_in": "r²SCAN", "starting_structure": "a calculated one from the Open Quantum Materials Database"}, "ground_state": {"method": "r²SCAN", "program": "dft", "energy_above_hull_meV_per_atom": 17, "magnetic_order": "none"}, "notes_on_the_results": {"notes": ["By Löwdin's projections, Cu's d orbitals hold 9.81 electrons, and dxy + dx²−y² − (dxz + dyz)/2 − dz² is 0.00, with z along the axis of Vzz. These counts move charge from anions to cations, so they compare only between sites with like neighbours, and to about 0.03 electron. A positive imbalance makes Vzz more positive, but uneven p orbitals, which aren't counted, often outweigh it.", "Where the asymmetry is near 1, Vzz's sign and axis say little.", "The remaining notes are on the crystal's structure and ground state.", "Another structure of this formula, one from the Materials Project in space group Cc, lies 11 meV per atom below the crystal."]}, "run_times": {"this_property": ["r²SCAN single point with electric field gradients (6 atoms, 360 k-points): 10 s on 4 vCPUs (AMD EPYC).", "r²SCAN single point (6 atoms, 360 k-points): 14 s on 4 vCPUs (AMD EPYC).", "Together these used 96 vCPU-seconds."]}}